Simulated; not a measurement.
{"formula": "As2Se3", "space_group": "C2/m", "property": "a dopant's or impurity's charge states, levels and formation energy", "of": {"defect": "interstitial N"}, "series": ["Guests between the atoms in As2Se3 (C2/m)", "N between the atoms in different crystals"], "results": {"r²SCAN+rVV10": {"method": {"name": "r²SCAN+rVV10 supercell at one k-point, searched from several starting structures in PBEsol, corrected for its size, and set against HSE06's band edges, with the energies of the states that are stable or nearly so from a larger supercell of 100 atoms at four k-points", "program": "VASP 6.6.1 for the supercells and the alignment of the band edges, and our DFT code for the host's permittivities, gap in HSE06 and competing phases, with our own scripts for the search, the relaxations and the size correction", "known_error": "As it's run here, against 10 measured levels of interstitials (all in Si or Ge), this method was 0.08 eV off on average, or 7% of the gap (18% at worst), where guessing mid-gap is 27% off. Any that it didn't find in the gap (2) count as at its edge. That passed our mark. For impurities of all sorts it missed our pass mark in Ge, since it lacked over a fifth of the levels and it often mistook the change from one guest to another: 29 levels were 24% of the gap off on average, and mostly too high. The tests of the method as it's run here weren't blind: the calculation, and our rules for which values count, were refined after results on those cases had been seen, though nothing was fitted to them. Formation energies were checked only for 8 interstitial 3d metals in Si, and were 0.43 eV (16%) from measured ones on average, and mostly too low.", "formation_energies": "They are VASP's, all raised by 0.10 eV, which is our DFT code's difference from it on single points at a charge of −1, each with its own elements. That is because VASP's PAW files here are lighter."}, "values": {"host_band_gap_in_HSE06_eV": 1.06, "stable_charges": null, "transition_levels": [{"charges": "+3/+1", "above_valence_band_eV": null, "below_conduction_band_eV": null}, {"charges": "+1/0", "above_valence_band_eV": null, "below_conduction_band_eV": null}, {"charges": "0/-1", "above_valence_band_eV": 0.12, "below_conduction_band_eV": 0.94}], "formation_energy_with_fermi_level_at_valence_band_top_eV": {"+3": 3.01, "+2": 3.36, "+1": null, "0": 3.27, "-1": 3.38, "-3": 5.55}, "formation_energy_with_fermi_level_in_mid_gap_eV": 2.85, "growth_for_these_energies": {"favours_the_defect": "most", "chemical_potentials_from_elements_at_0_K_eV": {"N": -1.03}, "in_equilibrium_with": ["N₂ gas at 1000 K and 1 bar"]}, "unpaired_electrons": {"+3": 0, "+1": 0, "0": 1, "-1": 0}}, "bader_charges": {"method": "Bader's partition of r²SCAN+rVV10's density in our DFT code, on VASP's structures and spins, in units of e. They are usually much smaller than formal charges.", "by_the_cell's_charge": {"+3": {"guest": -1.22, "nearest_neighbours": [{"element": "As", "count": 1, "mean_charge": 1.0, "in_the_perfect_crystal": 0.66}, {"element": "Se", "count": 2, "mean_charge": 0.28, "in_the_perfect_crystal": -0.42}]}, "0": {"guest": -1.3, "nearest_neighbours": [{"element": "As", "count": 2, "mean_charge": 0.91, "in_the_perfect_crystal": 0.6}, {"element": "Se", "count": 1, "mean_charge": 0.31, "in_the_perfect_crystal": -0.37}]}, "−1": {"guest": -1.32, "nearest_neighbours": [{"element": "As", "count": 2, "mean_charge": 0.9, "in_the_perfect_crystal": 0.6}, {"element": "Se", "count": 1, "mean_charge": 0.24, "in_the_perfect_crystal": -0.37}]}}}, "second_code": {"method": "Our DFT code repeated the stable states in r²SCAN+rVV10 as single points on VASP's structures and spins, with its own PAW files and its own energies of the elements. It then searched each for a lower electronic state, with the spin free and the atoms held. The structures, the band edges, any change in a larger supercell and any hydrogen-like estimate are taken from the first calculation, so those aren't checked.", "levels_above_valence_band": {"(0/−1)": {"VASP_eV": 0.12, "dft_eV": 0.12, "difference_as_percent_of_the_gap": -0.2}}, "formation_energy_from_the_elements_in_mid_gap": {"VASP_eV": 1.72, "dft_eV": 1.82, "difference_as_percent": 5.8}, "search_by_charge": {"+3": "It found no state more than 0.05 eV lower.", "0": "It found no state more than 0.05 eV lower.", "−1": "It found no state more than 0.05 eV lower."}}}, "HSE06": {"method": {"name": "HSE06 supercell at one k-point, with the atoms relaxed from where r²SCAN+rVV10 left them after a search in PBEsol, and corrected for its size, with r²SCAN+rVV10's changes of energy in a larger supercell of 100 atoms at four k-points", "program": "Our DFT code, after the semilocal runs in VASP 6.6.1, with our own scripts for the search, the relaxations and the size correction", "known_error": "As it's run here, against 9 measured levels of interstitials (all in Si or Ge), this method was 0.13 eV off on average, or 12% of the gap (28% at worst), where guessing mid-gap is 26% off. Any that it didn't find in the gap (2) count as at its edge. That missed our pass mark, since it lacked over a fifth of the levels. It gave no value for 1 more. For impurities of all sorts it missed our pass mark in Ge, since it lacked over a fifth of the levels and it often mistook the change from one guest to another: 30 levels were 24% of the gap off on average, and mostly too high. The tests of the method as it's run here weren't blind: the calculation, and our rules for which values count, were refined after results on those cases had been seen, though nothing was fitted to them."}, "values": {"stable_charges": null, "transition_levels": null}, "second_code": {"method": "For a random sample, VASP repeated this study in HSE06 with its own PAW files, from the same structures of r²SCAN's, which it relaxed. It shares the host's gap, the step from the supercell's k-point to the valence-band top, the permittivity and r²SCAN's changes in a larger supercell. It tried only the spins that r²SCAN had, and made no search for a lower state.", "no_value": "Its levels aren't settled, since not every run finished soundly."}}, "DD-RSH-CAM": {"method": {"name": "DD-RSH-CAM supercell at one k-point, with the atoms relaxed from where r²SCAN+rVV10 left them after a search in PBEsol, and corrected for its size, with r²SCAN+rVV10's changes of energy in a larger supercell of 100 atoms at four k-points", "program": "Our DFT code, after the semilocal runs in VASP 6.6.1, with our own scripts for the search, the relaxations and the size correction", "known_error": "As it's run here, against 9 measured levels of interstitials (all in Si or Ge), this method was 0.23 eV off on average, or 20% of the gap (54% at worst), and mostly too high, where guessing mid-gap is 26% off. Any that it didn't find in the gap (2) count as at its edge. That missed our pass mark, since it lacked over a fifth of the levels. It gave no value for 1 more. For impurities of all sorts it missed our pass mark in Ge, since it lacked over a fifth of the levels and it often mistook the change from one guest to another: 30 levels were 23% of the gap off on average, and mostly too high. The tests of the method as it's run here weren't blind: the calculation, and our rules for which values count, were refined after results on those cases had been seen, though nothing was fitted to them."}, "values": {"host_band_gap_eV": 0.94, "stable_charges": null, "transition_levels": [{"charges": "+3/0", "above_valence_band_eV": null, "below_conduction_band_eV": null}, {"charges": "0/-1", "above_valence_band_eV": 0.2, "below_conduction_band_eV": 0.74, "doubt": "Its hole may be widely spread, which in so small a cell makes it too deep"}]}, "second_code": {"method": "For a random sample, VASP repeated this study in DD-RSH-CAM with its own PAW files, from the same structures of r²SCAN's, which it relaxed. It shares the host's gap, the step from the supercell's k-point to the valence-band top, the permittivity and r²SCAN's changes in a larger supercell. It tried only the spins that r²SCAN had, and made no search for a lower state.", "no_value": "Its levels aren't settled, since not every run finished soundly."}}}, "agreement": "This defect has no settled list of stable charges in r²SCAN+rVV10, HSE06 or DD-RSH-CAM, so the functionals aren't compared on those, or on whether it has donor or acceptor levels. The one level that can be compared is (0/−1): r²SCAN+rVV10 and DD-RSH-CAM put it 11% and 21% of the way up their gaps, and differ by 10% of the gap. Levels that aren't settled in r²SCAN+rVV10, HSE06 and DD-RSH-CAM are left out of this comparison, and may differ more. These results aren't independent: the hybrids start from r²SCAN+rVV10's structures and spins, or from each other's, and try no other charge, and r²SCAN+rVV10 takes HSE06's band edges.", "formation_energy_from_the_elements_in_mid_gap": {"about": "The guest comes from its element at 0 K, and any atom that it replaces returns to its own, so no compound limits their chemical potentials. The Fermi level is in the middle of HSE06's gap, and each method has its own lowest charge there. The elements have r²SCAN's structures and magnetic orders in each method, but for weak moments and moves worth under 0.05 eV, and any change that r²SCAN found in a larger supercell is added in each. Unless it's noted otherwise, the r²SCAN and rev-vdW-DF2 values are VASP's, shifted by our DFT code's difference from it on single points in r²SCAN. The HSE06 value comes from the same code and supercells as its levels, with no dispersion forces. The rev-vdW-DF2 value comes from single points in VASP on r²SCAN's structures and spins, at each charge within 0.5 eV of the lowest in r²SCAN. HSE06's and rev-vdW-DF2's formation energies haven't been checked against measurements.", "r²SCAN+rVV10": {"program": "VASP, shifted towards our DFT code", "charge": -1, "energy_eV": 1.82}, "HSE06": {"no_value": "It isn't settled in this method."}, "rev-vdW-DF2": {"program": "VASP, shifted towards our DFT code", "charge": -1, "energy_eV": 2.1}, "agreement": {"on_the_sign": "they agree", "spread_eV": 0.28, "spread_as_percent_of_the_mean_size": 14}}, "explaining_quantities": {"about": "These are for the first supercell, and the charges that came out stable, except those whose energy is only an estimate. Each functional relaxes from the last one's structure, and stops once it's predicted to gain under 8 meV more (16 in r²SCAN, after its first step), so distances may be a few hundredths of an Å off its own minimum, or still the last one's. One k-point can split bonds that should be equal, by as much as 6% for a soft centre in a narrow gap, and so a splitting of that size doesn't show a real distortion. A guest's move off its site may be false too. Orbitals are Kohn–Sham ones at the supercell's one k-point, which misses the band edges, and count from that functional's own valence-band top with no correction for the cell's charge, so they aren't transition levels. The nearest atoms needn't all be bonded.", "host_band_edges_on_r²SCAN+rVV10's_structure_with_the_mean_potentials_aligned": {"r²SCAN+rVV10": {"valence_band_top_eV": 0.0, "conduction_band_bottom_eV": 0.74}, "HSE06": {"valence_band_top_eV": -0.15, "conduction_band_bottom_eV": 0.91}}, "host_static_permittivity_in_r²SCAN_principal_values": [13.2, 77.5, 100.7], "r²SCAN+rVV10": {"moments_and_shares": "within VASP's atomic spheres", "by_charge": {"+3": {"is_settled": false, "nearest_atoms_Å": {"As": [1.84], "Se": [1.85, 1.86, 3.09]}, "largest_move_of_a_host_atom_Å": 0.77, "the_cell's_moment_μB": 0, "highest_filled_orbital": {"eV": -0.17, "percent_on_the_guest": 0}, "lowest_empty_orbital": {"eV": 0.93, "percent_on_the_guest": 4}}, "0": {"is_settled": false, "nearest_atoms_Å": {"Se": [1.79, 2.99], "As": [1.88, 1.95]}, "largest_move_of_a_host_atom_Å": 0.8, "the_cell's_moment_μB": 1, "moment_on_the_guest_μB": 0.04, "highest_filled_orbital": {"eV": -0.02, "percent_on_the_guest": 3}, "lowest_empty_orbital": {"eV": 0.16, "percent_on_the_guest": 4}}, "-1": {"is_settled": false, "nearest_atoms_Å": {"Se": [1.81, 2.99], "As": [1.87, 1.94]}, "largest_move_of_a_host_atom_Å": 0.79, "the_cell's_moment_μB": 0, "highest_filled_orbital": {"eV": -0.04, "percent_on_the_guest": 3}, "lowest_empty_orbital": {"eV": 1.14, "percent_on_the_guest": 0}}}}, "DD-RSH-CAM": {"moments_and_shares": "Hirshfeld's and Voronoi's, in our DFT code", "by_charge": {"+3": {"is_settled": false, "nearest_atoms_Å": {"As": [1.82], "Se": [1.84, 1.84, 3.09]}, "largest_move_of_a_host_atom_Å": 0.75, "the_cell's_moment_μB": 0, "highest_filled_orbital": {"eV": -0.17, "percent_on_the_guest": 0}, "lowest_empty_orbital": {"eV": 1.23, "percent_on_the_guest": 1}}, "0": {"is_settled": false, "nearest_atoms_Å": {"Se": [1.79, 2.99], "As": [1.88, 1.94]}, "largest_move_of_a_host_atom_Å": 0.82, "the_cell's_moment_μB": 1, "moment_on_the_guest_μB": 0.05, "highest_filled_orbital": {"eV": -0.03, "percent_on_the_guest": 3}, "lowest_empty_orbital": {"eV": 0.41, "percent_on_the_guest": 4}}, "-1": {"is_settled": false, "nearest_atoms_Å": {"Se": [1.81, 2.99], "As": [1.87, 1.93]}, "largest_move_of_a_host_atom_Å": 0.82, "the_cell's_moment_μB": 0, "highest_filled_orbital": {"eV": -0.08, "percent_on_the_guest": 3}, "lowest_empty_orbital": {"eV": 1.41, "percent_on_the_guest": 1}}}}}, "structure": {"host": {"relaxed_in": "r²SCAN+rVV10", "relaxed_by": "our DFT code", "cell": {"a": 13.681, "b": 3.733, "c": 9.505, "beta": 94.74}, "sites": [["As", "4i", 0.1153, 0, 0.4327], ["As", "4i", 0.2954, 0, 0.8623], ["Se", "4i", 0.131, 0, 0.966], ["Se", "4i", 0.2728, 0, 0.3345], ["Se", "4i", 0.4666, 0, 0.7111]], "starting_structure": "a measured one from the Crystallography Open Database"}, "defect_in_r²SCAN+rVV10": {"supercell_vectors_Å": [[-0.808, 0.0, 9.471], [6.841, -9.333, 0.016], [6.841, 9.333, 0.016]], "the_16_nearest_atoms_from_the_guest_by_charge_Å": {"+3, not settled": [["As", 0.06, -0.02, 1.83], ["Se", -0.08, 1.64, -0.87], ["Se", -0.08, -1.63, -0.88], ["Se", 3.08, -0.01, -0.11], ["Se", -2.25, -0.02, 2.34], ["As", 2.35, 1.82, -1.54], ["As", 2.34, -1.83, -1.55], ["As", -1.89, -0.01, -2.98], ["Se", 1.23, 1.79, 2.84], ["Se", 1.24, -1.83, 2.81], ["Se", 0.33, 0.0, -3.85], ["As", 0.36, 3.83, 1.21], ["As", 0.37, -3.84, 1.2], ["Se", -3.92, -1.89, -0.27], ["Se", -3.93, 1.87, -0.29], ["As", -1.21, 1.96, 3.99]], "0, not settled": [["Se", -1.26, -1.25, 0.23], ["As", 0.31, 1.2, 1.41], ["As", 1.61, -0.44, -1.01], ["Se", 2.59, 1.34, 0.67], ["Se", 0.88, 1.26, -2.81], ["Se", -0.74, 3.16, 0.2], ["As", -0.06, -2.84, 1.7], ["Se", 2.14, -2.42, 0.83], ["Se", 0.76, -2.37, -2.65], ["Se", -2.75, 1.21, -2.14], ["As", 1.72, 3.19, -1.26], ["Se", 1.6, -0.62, 3.84], ["As", -2.98, 1.26, 2.89], ["Se", -2.82, -2.59, -2.25], ["Se", -4.47, -0.63, 0.77], ["Se", -0.86, -4.61, 0.22]], "-1, not settled": [["Se", -1.28, -1.25, 0.28], ["As", 0.3, 1.2, 1.4], ["As", 1.6, -0.46, -0.99], ["Se", 2.6, 1.33, 0.66], ["Se", 0.91, 1.25, -2.84], ["Se", -0.73, 3.16, 0.19], ["As", -0.07, -2.86, 1.68], ["Se", 2.12, -2.48, 0.82], ["Se", -2.73, 1.18, -2.15], ["Se", 0.82, -2.45, -2.72], ["As", 1.74, 3.14, -1.29], ["Se", 1.59, -0.65, 3.82], ["As", -2.97, 1.21, 2.86], ["Se", -2.82, -2.63, -2.26], ["Se", -4.5, -0.66, 0.74], ["Se", -1.98, -0.65, 4.24]]}}}, "notes": {"on all the methods": ["Charges from +3 to −3 were calculated, in a supercell of 50 atoms whose images lie 9.5 Å apart. There, at one mean-value k-point, away from Γ, VASP relaxed 146 defect structures with PBEsol, and then, with r²SCAN+rVV10, the best at each charge that the defect held. A relaxation stops, often at its first step in the second functional, once it is predicted to gain under 4 meV more in the first or 8 meV in the second (16 after its first step), and that gain is counted. One that runs out of steps may have up to 50 meV left. The size correction (after Kumagai and Oba) uses a static permittivity of 13 to 101 by axis. Of the structures in PBEsol, 72 began from random places, at charges of +3, +2, +1, 0, −1 and −3, and four of these came to no usable end. Where PBEsol left other forms near the best there, the lowest few were relaxed in r²SCAN+rVV10 too. Last, seven in PBEsol began from the best structure of a nearby charge. That stage, with its finds carried to nearby charges, lowered the first supercell's own state by 0.15 eV at +3 and 0.15 eV at 0. Since the first supercell's size can decide between close structures, seven more of them, at charges of +3, +1, −1 and −3, were relaxed in r²SCAN+rVV10 in a larger one too. No clearly lower state came of that.", "Only its likeliest places and some random ones were calculated, so a lower one may have been missed.", "A guest that takes a host atom's site, and leaves that atom between the others, can count as this defect too, but the search often misses such forms. The values aren't compared with those of the two as separate defects, which may cost less.", "Every value leaves out spin–orbit coupling, which in r²SCAN+rVV10 hardly changes the host's gap.", "The host was relaxed with its symmetry kept. On a coarser k-mesh that both codes took, VASP's gap with the supercell's PAW files differs from our DFT code's in HSE06 by −0.013 eV (−1.2%), and in DD-RSH-CAM by +0.009 eV (+0.9%).", "DD-RSH-CAM's share of exact exchange comes from the electronic permittivity in r²SCAN, and wasn't made self-consistent. Fitted to the screening in the random-phase approximation on r²SCAN's bands, its inverse range is 1.22 Å⁻¹.", "The search can still miss a lower structure. In 91 settled defects of a random sample, twelve further random starting structures at each charge that they held lowered the least energy at some Fermi level by over 0.1 eV in 11, in r²SCAN's first supercell. The median of those falls was 0.4 eV (17% of the gap), and the largest 1.9 eV. Counting unstable charges too, 27 of 424 states fell by over 0.1 eV. This record's values include no such further random structures.", "At a charge of +3 and 0, the stage with random starts replaced the search's earlier state, for a gain of under 0.5 eV. That earlier state may not have gone on to any larger supercell or hybrid, where it could be the lower. ", "To scale any error here, 0.1 eV is 9.4% of this crystal's gap in HSE06. The tests and other runs of ours that the methods' notes cite mostly used earlier builds of the programs."], "on r²SCAN+rVV10": ["Aligned by the mean electrostatic potential, HSE06's valence-band top lies 0.15 eV below r²SCAN+rVV10's, and its conduction-band bottom 0.17 eV above r²SCAN+rVV10's, whose gap is 0.74 eV with the supercell's settings. Unless it is said below, a deep level stays put while those edges move, so its depth changes by that edge's shift.", "With r²SCAN+rVV10, VASP also relaxed the states that are stable or nearly so in a larger supercell, of 100 atoms whose images lie 13.7 Å apart, and corrected them likewise. That changed their energies by +0.18 eV at +3, +0.18 eV at +2, +0.17 eV at +1, +0.04 eV at 0, +0.10 eV at −1 and +0.32 eV at −3. In that cell they and the perfect crystal were last relaxed with four k-points in place of one, which by itself changed their energies by up to 0.09 eV, except that a state with a trapped or a widely spread carrier kept one, and takes that change from a state without it. The results include those changes, while the structures and the relaxation that follows a capture are the first cell's. Any other charge takes the change of the nearest one that was repeated. Counting from the valence-band top, the first cell alone gave (+3/−1) at 0.11 eV; (−1/−3) at 0.97 eV. Not all of that is settled.", "At a charge of 0 the hole has a wide orbital made of the band's own states, so that hole's energy is counted from the valence-band top, and moves with it from r²SCAN to HSE06.", "At a charge of −1, it has 1 Se at 1.81 Å and 2 As at 1.87 to 1.94 Å, and one Se atom has moved 0.8 Å away from it. At a charge of 0, with one unpaired electron and 56% of the atoms' spin on four Se, one As and one N, it has 1 Se at 1.79 Å and 2 As at 1.88 to 1.95 Å, and one Se atom has moved 0.8 Å away from it. At a charge of +3, it has 1 As at 1.84 Å and 2 Se at 1.86 Å, and one As atom has moved 0.8 Å away from it.", "At a charge of −3 it or the atoms near it can rearrange, but the best such structure that was found misses being stable by 0.04 eV where it comes nearest: it has 2 As at 1.84 to 2.00 Å and 1 Se at 1.89 Å, and one As atom has moved 0.8 Å towards it.", "From its element at 0 K, whatever else that would form, it costs 1.03 eV less.", "The following capture's numbers are only for information, and aren't settled, since a carrier has a wide orbital, which so small a cell confines. At a charge of +3 the defect can capture an electron from the conduction-band bottom, which frees 0.71 eV. The atoms then rearrange, by 22.2 amu^½ Å in mass-weighted distance. An atom moves by 1.5 Å or more, even to the nearest copy of the final structure. Any error in HSE06's gap passes into these energies. This capture is at the level (+3/+2), 0.35 eV above the valence-band top and 0.71 eV below the conduction-band bottom. That isn't among the levels above, since the state at a charge of +2 misses being stable by 0.27 eV where it comes nearest. In that state, with one unpaired electron, it has 1 Se at 1.77 Å and 2 As at 2.03 Å, and one Se atom has moved 1.2 Å away from it, and two Se have formed a bond of 2.54 Å.", "At a charge of −3 at least one starting structure didn't settle, or moved atoms too far out for this cell, and is left out. The search stops at a charge of +3, though the defect may have more electrons to lose. So a level may be missing, and the formation energy too high where the Fermi level is low.", "The closed shell at a charge of +1 came out unstable beside a stable open one, from whose structure it may not have been started. So a lower form or spin of it may have been missed, and its energy and levels aren't settled.", "These numbers aren't settled, and are only for information. The charges that came out stable are +3, 0 and −1. With the Fermi level at the valence-band top, the formation energy came out at 3.37 eV at a charge of +1. Counted from the valence-band top, the runs put the level (+3/0) at 0.09 eV.", "N₂ is taken as no richer than at 1000 K and 1 bar, and all else is at 0 K.", "Its structure at a charge of +1 isn't described here, and may differ by bonds that are broken or made.", "The chemical potentials rest on energies at 0 K in r²SCAN+rVV10, by our DFT code, of the elements, the host and any competing phases, each relaxed within its symmetry and searched for lower magnetic states in small cells. Those phases were picked from lists of known and predicted crystals by earlier calculations and learned potentials' estimates, so one may have been missed. Unmeasured cells that seem to be only the host with a little of the guest weren't counted.", "Only the nearest neighbours are listed, so longer bonds may be left out."], "on HSE06": ["Our DFT code then relaxed the perfect cell and seven of the defect's structures in HSE06, on the same lattice but without dispersion forces. The perfect cell's atoms moved by up to 0.04 Å, which gained 0.10 eV, and the defect's structures were given the same moves beforehand. The valence-band top and the gap of 1.02 eV are HSE06's by our DFT code for the crystal's own cell, whose atoms were relaxed likewise, but on a k-mesh and with its symmetry kept. That narrowed the gap by 0.04 eV.", "At each structure's end our DFT code searched for a lower electronic state, with the net spin free. The atoms were held in that search, so it can miss a state that is lower only once they have moved. For the states that count it found none more than 0.03 eV lower.", "With r²SCAN+rVV10, VASP also relaxed the states that are stable or nearly so in a larger supercell, of 100 atoms whose images lie 13.7 Å apart, and corrected them likewise. That changed their energies by +0.18 eV at +3, +0.18 eV at +2, +0.17 eV at +1, +0.04 eV at 0, +0.10 eV at −1 and +0.32 eV at −3. In that cell they and the perfect crystal were last relaxed with four k-points in place of one, which by itself changed their energies by up to 0.09 eV, except that a state with a trapped or a widely spread carrier kept one, and takes that change from a state without it. HSE06 wasn't run in that cell, and its energies at those charges are given the same changes. Any other charge takes the change of the nearest one that was repeated.", "Its levels in HSE06 aren't settled, since not every run finished soundly.", "Counting from the valence-band top, the study from r²SCAN+rVV10's energies, in HSE06's gap of 1.06 eV on r²SCAN's structure, has (+3/0) at 0.08 eV; (0/−1) at 0.12 eV. Not all of that study's levels are settled.", "These further numbers aren't settled. A state at a charge of +1 isn't counted, since in the hybrid even the atoms far from the defect moved a long way. If it is counted, then by HSE06's own states, at +3, +2, +1, 0, −1 and −3, (+3/+1) lies 0.10 eV above the valence-band top, and (+1/−1) lies 0.21 eV above the valence-band top."], "on DD-RSH-CAM": ["Our DFT code then relaxed the perfect cell and seven of the defect's structures in DD-RSH-CAM, on the same lattice but without dispersion forces. The perfect cell's atoms moved by up to 0.04 Å, which gained 0.06 eV, and the defect's structures were given the same moves beforehand. The valence-band top and the gap of 0.94 eV are DD-RSH-CAM's by our DFT code for the crystal's own cell, whose atoms were relaxed likewise, but on a k-mesh and with its symmetry kept. That narrowed the gap by 0.02 eV. DD-RSH-CAM's share of exact exchange falls from 100% at short range to 6% at long range, which is the inverse of the crystal's electronic permittivity, and is half way between at 0.4 Å.", "The study in r²SCAN has these doubts. The closed shell at a charge of +1 came out unstable beside a stable open one, from whose structure it may not have been started. So a lower form or spin of it may have been missed, and its energy and levels aren't settled. The hybrid started only from its structures, so a level beside a charge of +1 isn't settled here either.", "A carrier is widely spread in the hybrid. In so small a cell such a hole's exchange with itself and the size correction tend to make its level too deep, and it may really be shallow.", "At each structure's end our DFT code searched for a lower electronic state, with the net spin free. The atoms were held in that search, so it can miss a state that is lower only once they have moved. For the states that count it found none more than 0.03 eV lower.", "With r²SCAN+rVV10, VASP also relaxed the states that are stable or nearly so in a larger supercell, of 100 atoms whose images lie 13.7 Å apart, and corrected them likewise. That changed their energies by +0.18 eV at +3, +0.18 eV at +2, +0.17 eV at +1, +0.04 eV at 0, +0.10 eV at −1 and +0.32 eV at −3. In that cell they and the perfect crystal were last relaxed with four k-points in place of one, which by itself changed their energies by up to 0.09 eV, except that a state with a trapped or a widely spread carrier kept one, and takes that change from a state without it. DD-RSH-CAM wasn't run in that cell, and its energies at those charges are given the same changes. Any other charge takes the change of the nearest one that was repeated.", "As the Fermi level rises through the gap, the defect's charge seems to go from +3 to 0, then −1. (+3/0) isn't settled, and came out 0.07 eV above the valence-band top and 0.86 eV below the conduction-band bottom. It takes more than one electron at once (negative U), and there the charge +2 lies 0.30 eV higher and +1 lies 0.08 eV higher. (0/−1) lies 0.20 eV above the valence-band top and 0.74 eV below the conduction-band bottom.", "Counting from the valence-band top, the study from r²SCAN+rVV10's energies, in HSE06's gap of 1.1 eV, has (+3/0) at 0.08 eV; (0/−1) at 0.12 eV. That puts (+3/0) 0.98 eV and (0/−1) 0.94 eV below HSE06's conduction-band bottom. Not all of that study's levels are settled.", "At a charge of −1, it has 1 Se at 1.81 Å and 2 As at 1.87 to 1.93 Å, and one Se atom has moved 0.8 Å away from it. At a charge of 0, with one unpaired electron and 52% of the atoms' spin on four Se and one As, it has 1 Se at 1.79 Å and 2 As at 1.88 to 1.94 Å, and one Se atom has moved 0.8 Å away from it. At a charge of +3, it has 1 As at 1.82 Å and 2 Se at 1.84 Å, and one As atom has moved 0.8 Å away from it.", "At a charge of +1 it can rearrange, but the best such structure that was found misses being stable by 0.08 eV where it comes nearest: it has 1 Se at 1.84 Å and 2 As at 1.91 Å, and one Se atom has moved 1.2 Å away from it, and two Se have formed a bond of 2.41 Å.", "The defect's own relaxation in DD-RSH-CAM gained 0.04 eV at +3, 0.09 eV at +2, 0.37 eV at +1, 0.03 eV at 0, 0.04 eV at −1 and 0.09 eV at −3. At a charge of 0 a carrier has a wide orbital, which in so small a cell gains up to 0.10 eV too much by exchange with itself, so it may be bound that much less.", "The following capture's numbers are only for information, and aren't settled, since one of its two states isn't counted as stable. At a charge of +3 the defect can capture an electron from the conduction-band bottom, which frees 0.56 eV. Its luminescence isn't settled, since with the atoms held the charge of +2 didn't stay on the defect, so these numbers are only for information. The atoms then rearrange, by 23.1 amu^½ Å in mass-weighted distance, and give 0.65 eV to phonons, which is more than that, so it gives off no light. Of that relaxation, 0.05 eV is the correction for the cell's size, mostly for the ions' polarisation beyond it. The motion and its forces are only those within the cell. An atom moves by 1.5 Å or more, even to the nearest copy of the final structure. Any error in DD-RSH-CAM's gap passes into these energies. So this capture's relaxation may include a step from one well to another, which one pair of parabolas doesn't describe, and no phonon energy, Huang–Rhys factor, barrier or width is given. This capture is at the level (+3/+2), 0.37 eV above the valence-band top and 0.56 eV below the conduction-band bottom. That isn't among the levels above, since the state at a charge of +2 misses being stable by 0.30 eV where it comes nearest. In that state, with one unpaired electron and 37% of the atoms' spin on two Se, it has 1 Se at 1.78 Å and 2 As at 1.98 Å, and one Se atom has moved 1.2 Å away from it, and two Se have formed a bond of 2.39 Å.", "At a charge of −3 at least one starting structure didn't settle, or moved atoms too far out for this cell, and is left out. That near the valence-band top, and at so high a charge, (+3/0) may not lie in the gap at all, given the error of the correction for the cell's size. The search stops at a charge of +3, though the defect may have more electrons to lose. So a level may be missing where the Fermi level is low.", "Only the nearest neighbours are listed, so longer bonds may be left out."]}, "run_times": ["HSE06 single point, with a search for lower states, in our DFT code (50 atoms): 1,072 s on 8 vCPUs (Intel Xeon).", "HSE06 relaxation, with a search for lower states, in our DFT code, 8 runs (50 to 51 atoms): 467 to 4,518 s each on 8 vCPUs (AMD EPYC, Intel Xeon).", "HSE06 band edges of the host in our DFT code, 2 runs (10 atoms): 150 to 158 s each on 16 vCPUs (Intel Xeon).", "HSE06 relaxation of the host's own cell in our DFT code (10 atoms): 69 s on 8 vCPUs (AMD EPYC).", "DD-RSH-CAM single point, with a search for lower states, in our DFT code, 2 runs (50 to 51 atoms): 1,071 to 1,319 s each on 8 vCPUs (Intel Xeon).", "DD-RSH-CAM relaxation, with a search for lower states, in our DFT code, 9 runs (50 to 51 atoms): 532 to 5,489 s each on 8 vCPUs (AMD EPYC, Intel Xeon).", "DD-RSH-CAM band edges of the host in our DFT code, 2 runs (10 atoms): 72 to 208 s each on 16 vCPUs (AMD EPYC, Intel Xeon).", "DD-RSH-CAM relaxation of the host's own cell in our DFT code (10 atoms): 66 s on 8 vCPUs (AMD EPYC).", "r²SCAN+rVV10 single point, with a search for lower states, in our DFT code, 4 runs (50 to 51 atoms): 81 to 291 s each on 8 vCPUs (Intel Xeon).", "r²SCAN+rVV10 single point of a reference in our DFT code (2 atoms): 3 s on 8 vCPUs (AMD EPYC)."]}